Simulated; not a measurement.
{"material": "perovskite CaTiO₃ with 4 La for Ca and 4 Al for Ti in 8 formula units, with its cations in a quasi-random order, stress-free", "wanted": "its permittivity, soft modes and gap, as a capacitor's dielectric", "series": ["perovskite CaTiO₃ with n times 1 La for Ca and 1 Al for Ti, with its cations in a quasi-random order, stress-free: the share changes", "perovskite ATiO₃ with 4 La for A and 4 Al for Ti in 8 formula units, with its cations in a quasi-random order, stress-free: A changes", "perovskite CaTiO₃ with 4 M for Ca and 4 Al for Ti in 8 formula units, with its cations in a quasi-random order, stress-free: M changes", "perovskite CaTiO₃ with 4 La for Ca and 4 M for Ti in 8 formula units, with its cations in a quasi-random order, stress-free: M changes", "perovskite CaTiO₃ with 4 La for Ca in 8 formula units, made neutral, with its cations in a quasi-random order, stress-free: what makes it neutral changes"], "method": "Plane-wave PAW DFT in VASP 6.6.1 (a patched build, r10), at 0 K and without spin, in a neutral periodic cell, Ca₄La₄Ti₄Al₄O₂₄. It has a cutoff of 600 eV, mostly the GW potentials, a correction for Pulay stress, and 8 k-points, moved a quarter of a step off Γ. Its cations' order is the one in that cell whose pair correlations are nearest to a random alloy's. The learned potential PET-MAD searched for distortions from 34 shaken starts, and PBEsol relaxed its lowest 3 minima and went on from the lowest. As the cell repeats, its added La and Al atoms form an endless network of sites under 4 Å apart. Each functional relaxed the atoms and the lattice itself, and went on downhill wherever a vibration at Γ was unstable, alone or with a strain, whose stiffness was taken from the learned potential. So only distortions with this cell's period were tried. Force constants are by central differences: along all 117 directions in PBEsol, and along the soft and polar ones (17 in r²SCAN+rVV10 and 15 in the LDA) in the others, with PBEsol's between the rest. Optical permittivities and Born charges are by perturbation theory, which VASP doesn't have for meta-GGAs. So each permittivity that is labelled r²SCAN+rVV10 has that functional's structure and forces, but PBEsol's optical part and Born charges on that structure. For fields of 1 MV/cm, the atoms are relaxed at fixed strain under the field's forces on their zero-field Born charges, with the symmetry that the field leaves. Gaps are on a finer mesh through Γ. A hybrid's is for the r²SCAN+rVV10 structure, as PBEsol's gap there plus the hybrid's change from it on a coarse mesh. The dielectric-dependent hybrid is PBE0 with its share of exact exchange set to 1 over PBEsol's mean optical permittivity there.", "definitions": "Permittivities are relative and at fixed strain, for one domain with classical ions at 0 K, and have no part from moving walls, hopping defects or carriers. a, b and c are the conventional axes of the ideal perovskite structure, as this cell deforms them. Where it shears them, values along a, b and c are along the three perpendicular directions that lie nearest to them. A mean is a third of the trace. A numerical range is for every force constant being 0.1 eV/Å² stiffer or softer, and a permittivity is given as over a value where a direction that carries a dipole is too flat to resolve. The permittivity between two fields is the change in electric displacement over the change in field, each applied to the relaxed cell. An axis's soft mode is the lowest transverse vibration that gives at least a tenth of the ions' permittivity along it, or else the one that gives most. Where several give about a tenth, a slight change in the forces can change which that is. A negative frequency is an imaginary one. A polar distortion is one that allows a polarisation which the ions on their ideal sites wouldn't, and may be only a dopant's off-centring. Shifts are from the nearest ideal sites, less the anions' mean shift. Their polarisation has no part from the electrons, and includes that of the atoms that move around a dopant or vacancy, which isn't ferroelectricity. Space groups hold within 0.012 Å, and coordinations are Hoppe's effective ones. A cell's framework is the bonds of the cations on Ti's sites, up to 1.3 times each one's mean length. The cell counts as its phase while it keeps most of the ideal framework's bonds, gains few others, and keeps roughly its shape, so it may be tilted, distorted, or rebuilt around a dopant.", "known_errors": ["Against measurements, where the first method is judged by marks that were set beforehand. In these checks alone, a cell with any polar distortion counts as having a 1/ε of 0, since none of the measured crystals is ferroelectric.", "1/ε of titanates and KTaO₃ at room temperature, in r²SCAN+rVV10, PBEsol and the LDA: 5 values are off by a mean 46%, 61% and 32%, or with signs −43%, −61% and −12% (mark 20%). That misses. Scored again afterwards, with each polar cell's own permittivity: 5 values are off by a mean 36%, 42% and 32%, or with signs −33%, −41% and −12%.", "1/ε of rutile, titanates and BaZrO₃ under 50 K, in r²SCAN+rVV10, PBEsol and the LDA: 6 values are off by a mean 32%, 49% and 31%, or with signs −27%, −49% and −2.7% (mark 20%). That misses.", "1/ε between undoped oxides or their axes, in r²SCAN+rVV10, PBEsol and the LDA: 20 changes are off by 23%, 24% and 26% of their mean size (mark 50%); the sign is right in 20, 20 and 20 of 20 (mark 80%). That passes. Scored again afterwards, with each polar cell's own permittivity: 20 changes are off by 24%, 26% and 26% of their mean size; the sign is right in 20, 19 and 20 of 20.", "1/ε with doping or alloying, in rutile, perovskites and MgO, where Al in rutile has only a sign, in r²SCAN+rVV10, PBEsol and the LDA: 7 changes are off by 132%, 122% and 136% of their mean size (mark 50%); the sign is right in 8, 5 and 7 of 10 (mark 80%). That misses. Scored again afterwards, with each polar cell's own permittivity: 7 changes are off by 62%, 72% and 63% of their mean size; the sign is right in 8, 6 and 7 of 10.", "Whether a crystal, alloy or strained film is ferroelectric when cold, in r²SCAN+rVV10, PBEsol and the LDA: it's right in 17, 15 and 17 of 19 (mark 80%). That passes.", "SrTiO₃'s permittivity between ±1 MV/cm at room temperature, from a fit that is probably extrapolated, and which of two directions in rutile a field lowers more, in r²SCAN+rVV10, PBEsol and the LDA: 1 value is off by 39%, 54% and 17%, or with signs 39%, 54% and 17% (mark 30%); the sign is right in 1, 1 and 1 of 1 (mark 100%). That misses.", "Undoped oxides' soft modes at room temperature, in r²SCAN+rVV10, PBEsol and the LDA: 11 values are off by a mean 17%, 27% and 15%, or with signs −14%, −27% and −9% (mark 15%). That misses.", "Undoped oxides' lattice constants at room temperature, in r²SCAN+rVV10, PBEsol and the LDA: 12 values are off by a mean 0.2%, 0.3% and 1.2%, or with signs −0.2%, −0.3% and −1.2% (mark 0.5%). That passes.", "Undoped oxides' optical permittivity, which for the first method is PBEsol's on its structure, in r²SCAN+rVV10, PBEsol and the LDA: 7 values are off by a mean 15%, 16% and 15%, or with signs 15%, 16% and 15% (mark 10%). That misses.", "Undoped oxides' gaps, mostly optical ones, in HSE06, the dielectric-dependent hybrid, r²SCAN+rVV10, PBEsol and the LDA: 18 values are off by a mean 8%, 6%, 29%, 42% and 40%, or with signs −2.6%, 3.0%, −29%, −42% and −40% (mark 10%); 11 changes are off by 38%, 20%, 38%, 48% and 43% of their mean size (mark 50%); the sign is right in 10, 11, 10, 9 and 10 of 11 (mark 80%). That passes.", "Undoped CaTiO₃'s permittivity in r²SCAN+rVV10 is about 290 to 590 along its axes, against a measured 170 at room temperature (quoted by Železný and others).", "A ferroelectric cell's permittivity is that of one frozen domain. So a dopant or strain that makes it more polar can lower it here, and yet raise it at room temperature, by bringing the Curie point nearer. No such permittivity has a check against measurements.", "A finer k-mesh moved a soft mode's force constant by up to 0.1 eV/Å² in rutile, anatase and SrTiO₃, which is about 3% of a permittivity of 100, and 30% of one of 1,000. Equivalent axes can differ by as much. Four cases were repeated whole on finer meshes, which moved their gaps by under 1%.", "In the first 63 repeats in Quantum ESPRESSO, with other potentials, PBEsol's 1/ε differed by a median 3%. Soft crystals differed more: KTaO₃'s permittivity was about 330 here and 2,500 there, and BaO's 109 and 75.", "A doped cell is one arrangement, and not an average over them. So the arrangement, and the cell's shape, can decide the sign of a change, and of a trend with the share.", "The learned potential slightly favours polar forms. Of the first 135 cells that were searched again from another seed, two ended lower, by 1 and 4 meV per formula unit. "], "doubts": ["Some of these results are doubtful; see the notes after them."], "static_permittivity_along_a_b_c": {"r²SCAN+rVV10": [47.3, 39.6, 45.6], "PBEsol": [51.1, 41.9, 50.3], "LDA": [44.1, 37.8, 42.2]}, "mean_static_permittivity": {"r²SCAN+rVV10": 44.2, "PBEsol": 47.8, "LDA": 41.4}, "principal_static_permittivities": {"r²SCAN+rVV10": [37.2, 46.6, 48.6], "PBEsol": [39.5, 50.6, 53.2], "LDA": [35.7, 43.4, 45.1]}, "optical_permittivity_along_a_b_c": {"PBEsol on the r²SCAN+rVV10 structure": [5.33, 5.27, 5.29], "PBEsol": [5.31, 5.25, 5.26], "LDA": [5.32, 5.25, 5.26]}, "along a (the most polarisable axis in PBEsol)": {"static_permittivity's_numerical_range": {"r²SCAN+rVV10": [46.0, 48.7], "PBEsol": [49.6, 52.8], "LDA": [43.0, 45.3]}, "permittivity_between_fields_of_±1_MV_per_cm": {"r²SCAN+rVV10": 47.0, "PBEsol": 50.4, "LDA": 43.9}, "polarisation_gained_in_each_field_uC_per_cm2": {"r²SCAN+rVV10": [3.94, 4.2], "PBEsol": [4.15, 4.59], "LDA": [3.69, 3.9]}, "energy_stored_in_each_field_J_per_cm3": {"r²SCAN+rVV10": [1.95, 2.12], "PBEsol": [2.03, 2.32], "LDA": [1.83, 1.97]}}, "soft_mode_along_a_b_c_per_cm": {"r²SCAN+rVV10": [139, 210, 153], "PBEsol": [135, 140, 172], "LDA": [141, 146, 155]}, "its_share_of_the_ions'_permittivity": {"r²SCAN+rVV10": [0.16, 0.11, 0.16], "PBEsol": [0.1, 0.13, 0.18], "LDA": [0.12, 0.16, 0.17]}, "the_cell's_lowest_and_highest_optical_vibration_per_cm": {"PBEsol": [68, 795]}, "gap_eV": {"r²SCAN+rVV10": 2.82, "PBEsol": 2.49, "LDA": 2.5, "HSE06": 4.0, "dielectric-dependent hybrid": 4.19}, "dielectric-dependent_hybrid's_share_of_exact_exchange": 0.189, "space_group": {"r²SCAN+rVV10": "P1, barely polar", "PBEsol": "P1, with a polar distortion", "LDA": "P1, barely polar"}, "a_b_c_A": {"r²SCAN+rVV10": [3.814, 3.809, 3.789], "PBEsol": [3.81, 3.804, 3.787], "LDA": [3.777, 3.771, 3.753]}, "angles_deg": {"r²SCAN+rVV10": [89.9, 89.8, 90.0], "PBEsol": [89.9, 89.9, 90.0], "LDA": [89.9, 89.8, 90.0]}, "volume_per_formula_unit_A3": {"r²SCAN+rVV10": 55.04, "PBEsol": 54.89, "LDA": 53.46}, "mean_polar_shift_of_Ti_along_a_b_c_A": {"r²SCAN+rVV10": [-0.02, -0.027, 0.0], "PBEsol": [-0.016, -0.025, 0.0], "LDA": [-0.018, -0.024, 0.0]}, "polarisation_of_the_ions'_shifts_by_formal_charges_uC_per_cm2": {"r²SCAN+rVV10": 0.8, "PBEsol": 1.1, "LDA": 0.8}, "mean_angle_at_the_anions_that_join_octahedra_deg": {"r²SCAN+rVV10": 162.7, "PBEsol": 161.2, "LDA": 161.3}, "what_explains_them_in_r²SCAN+rVV10": {"by_element": {"Ca": {"mean_bond_A": 2.554, "shortest_bond_A": 2.397, "coordination": 9.0, "largest_shift_A": 0.21, "mean_PBEsol_born_charge_along_a_b_c_e": [2.65, 2.68, 2.59]}, "La": {"mean_bond_A": 2.603, "shortest_bond_A": 2.403, "coordination": 10.1, "largest_shift_A": 0.13, "mean_PBEsol_born_charge_along_a_b_c_e": [4.27, 4.24, 4.16]}, "Ti": {"mean_bond_A": 1.94, "shortest_bond_A": 1.88, "coordination": 5.9, "largest_shift_A": 0.08, "mean_PBEsol_born_charge_along_a_b_c_e": [6.0, 5.84, 5.97]}, "Al": {"mean_bond_A": 1.908, "shortest_bond_A": 1.873, "coordination": 6.0, "largest_shift_A": 0.05, "mean_PBEsol_born_charge_along_a_b_c_e": [3.38, 3.37, 3.36]}, "O": {"largest_shift_A": 0.5, "mean_PBEsol_born_charge_along_a_b_c_e": [-2.72, -2.69, -2.68]}}, "framework's_bonds": {"ideal": 48, "lost": 0, "new": 0}, "valence_edge": {"over_the_mean_potential_at_the_oxygen_cores_eV": 122.15, "elements'_shares": {"O": 0.96}}, "conduction_edge": {"over_the_mean_potential_at_the_oxygen_cores_eV": 124.97, "elements'_shares": {"Ti": 0.86, "O": 0.1}}}, "changes": {"from": "perovskite CaTiO₃, stress-free", "1000 over the mean static permittivity": {"r²SCAN+rVV10": 20.6, "PBEsol": 20.7, "LDA": 19.0, "methods_agree_on_the_sign": "yes", "note": "In PBEsol this change is only an estimate, since a direction in the cell that it's compared with is too flat to resolve. With a force constant of 0.02 eV/Å² there, 1000 over that cell's permittivity is 0.2, but it could be from 0 to 0.9."}, "the permittivity between fields of ±1 MV/cm along the most polarisable axis": {"r²SCAN+rVV10": -144.0, "PBEsol": -157.6, "LDA": -105.1, "methods_agree_on_the_sign": "yes"}, "the gap, in eV": {"r²SCAN+rVV10": -0.02, "PBEsol": 0.06, "LDA": 0.08, "HSE06": 0.03, "dielectric-dependent hybrid": 0.33, "methods_agree_on_the_sign": "too close to tell"}}, "r²SCAN+rVV10_structure": {"cell_A": [[7.628, 0.001, 0.01], [0.001, 7.618, 0.006], [0.01, 0.006, 7.577]], "fractional_positions": {"Ca": "0.9816 0.9984 0.9960; 0.9877 0.9782 0.4998; 0.9855 0.5216 0.9993; 0.5217 0.9845 0.5028", "La": "0.0013 0.5038 0.4968; 0.5011 0.9973 0.9998; 0.5086 0.5152 0.0005; 0.5153 0.5022 0.5012", "Ti": "0.2461 0.2405 0.2512; 0.2414 0.2468 0.7512; 0.2445 0.7554 0.7485; 0.7571 0.2441 0.2497", "Al": "0.2467 0.7524 0.2497; 0.7530 0.2466 0.7502; 0.7558 0.7527 0.2491; 0.7536 0.7556 0.7504", "O": "0.2990 0.2797 0.0007; 0.0001 0.2821 0.2052; 0.2258 0.9979 0.2054; 0.1956 0.2142 0.5001; 0.9985 0.2759 0.7938; 0.2286 0.9998 0.7985; 0.2438 0.7083 0.0019; 0.0015 0.7259 0.2635; 0.2724 0.5008 0.2908; 0.2594 0.7905 0.4983; 0.9977 0.7305 0.7372; 0.2677 0.4992 0.7095; 0.7088 0.2379 0.9979; 0.4992 0.2232 0.2917; 0.7765 0.9983 0.2591; 0.7879 0.2655 0.5021; 0.4999 0.2287 0.7089; 0.7717 0.0017 0.7400; 0.7615 0.7615 0.0000; 0.5003 0.7716 0.2378; 0.7279 0.5033 0.2409; 0.7408 0.7405 0.4996; 0.5033 0.7675 0.7609; 0.7309 0.5003 0.7599"}}, "notes_on_the_results": {"doubts": ["In PBEsol the cell is polar, so its permittivity may be a frozen ferroelectric's, and far from that at room temperature."]}, "run_times": ["a search with the learned potential PET-MAD, 3 runs (20 to 40 atoms): 93 to 118 s each on 16 vCPUs (AMD EPYC, Intel Xeon).", "PBEsol relaxation in VASP, 4 runs (40 atoms): 299 to 430 s each on 32 vCPUs (AMD EPYC, Intel Xeon).", "PBEsol forces on displaced atoms in VASP, 13 runs (40 atoms): 1,157 to 2,311 s each on 32 vCPUs (AMD EPYC, Intel Xeon).", "r²SCAN+rVV10 relaxation in VASP, 2 runs (40 atoms): 574 to 2,911 s each on 32 vCPUs (AMD EPYC).", "PBEsol permittivity and Born charges by perturbation theory in VASP, 2 runs (40 atoms): 1,206 to 1,239 s each on 32 vCPUs (AMD EPYC).", "r²SCAN+rVV10 forces on displaced atoms in VASP, 7 runs (40 atoms): 988 to 1,760 s each on 32 vCPUs (AMD EPYC, Intel Xeon).", "r²SCAN+rVV10 relaxation under constant forces in VASP, 2 runs (40 atoms): 824 to 1,396 s each on 32 vCPUs (AMD EPYC).", "r²SCAN+rVV10 levels on a fine mesh in VASP (40 atoms): 912 s on 32 vCPUs (AMD EPYC).", "PBEsol relaxation under constant forces in VASP, 2 runs (40 atoms): 210 to 292 s each on 32 vCPUs (AMD EPYC, Intel Xeon).", "PBEsol levels on a fine mesh in VASP, 2 runs (40 atoms): 450 to 675 s each on 32 vCPUs (AMD EPYC, Intel Xeon).", "LDA relaxation in VASP (40 atoms): 526 s on 32 vCPUs (AMD EPYC).", "LDA forces on displaced atoms in VASP, 3 runs (40 atoms): 274 to 1,429 s each on 32 vCPUs (AMD EPYC).", "LDA permittivity and Born charges by perturbation theory in VASP (40 atoms): 1,016 s on 32 vCPUs (AMD EPYC).", "LDA relaxation under constant forces in VASP, 2 runs (40 atoms): 236 to 428 s each on 32 vCPUs (AMD EPYC, Intel Xeon).", "LDA levels on a fine mesh in VASP (40 atoms): 650 s on 32 vCPUs (AMD EPYC).", "HSE06 single point in VASP, 3 runs (20 to 40 atoms): 255 to 760 s each on 32 vCPUs (AMD EPYC).", "dielectric-dependent hybrid single point in VASP (40 atoms): 896 s on 32 vCPUs (AMD EPYC).", "PBEsol relaxation in VASP, 6 runs (20 atoms): 97 to 380 s each on 16 vCPUs (AMD EPYC, Intel Xeon).", "PBEsol forces on displaced atoms in VASP, 4 runs (20 atoms): 582 to 889 s each on 16 vCPUs (AMD EPYC, Intel Xeon).", "r²SCAN+rVV10 relaxation in VASP, 2 runs (20 atoms): 630 to 671 s each on 16 vCPUs (AMD EPYC).", "PBEsol permittivity and Born charges by perturbation theory in VASP, 2 runs (20 atoms): 805 to 872 s each on 16 vCPUs (AMD EPYC).", "r²SCAN+rVV10 forces on displaced atoms in VASP, 5 runs (20 atoms): 498 to 1,066 s each on 16 vCPUs (AMD EPYC, Intel Xeon).", "LDA relaxation in VASP, 2 runs (20 atoms): 141 to 229 s each on 16 vCPUs (AMD EPYC).", "LDA forces on displaced atoms in VASP, 3 runs (20 atoms): 151 to 623 s each on 16 vCPUs (AMD EPYC).", "PBEsol levels on a fine mesh in VASP, 2 runs (20 atoms): 107 to 130 s each on 16 vCPUs (AMD EPYC, Intel Xeon)."]}